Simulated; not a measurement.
{"formula": "Rb5SbS4Br2", "space_group": "Amm2", "property": "band gap", "method": {"name": "HSE06, without phonons or spin–orbit coupling, but for the values that name the coupling", "program": "dft", "known_error": "In our tests on 150 semiconductors to which it gave 1 to 4 eV, HSE06 missed the measured gap by 0.3 eV on average, and was up to about 1 eV too narrow in ionic ones."}, "notes": ["The change that spin–orbit coupling makes to the gap is from HSE06 made self-consistent with it.", "Coordinates of k are in the reciprocal axes of the conventional cell."], "values": {"band_gap_eV": 3.49, "gap_type": "indirect", "valence_top_at": "zone-boundary point k = (0, 1, 0)", "conduction_bottom_at": "Γ", "least_direct_gap_eV": 3.59, "least_direct_gap_at": "zone-boundary point k = (0, 1, 0)", "band_gap_with_spin_orbit_eV": 3.49, "least_direct_gap_with_spin_orbit_eV": 3.6}, "structure": {"cell": {"a": 10.108, "b": 11.038, "c": 7.954}, "sites": [["Rb", "2a", 0, 0, 0], ["Rb", "8f", 0.2664, 0.1915, 0.4679], ["Sb", "2b", 0.5, 0, 0.9461], ["S", "4c", 0.3101, 0, 0.1157], ["S", "4e", 0.5, 0.1686, 0.7676], ["Br", "4d", 0, 0.2288, 0.7224]], "relaxed_in": "r²SCAN+rVV10", "starting_structure": "a calculated one from the Alexandria database"}, "ground_state": {"method": "r²SCAN+rVV10", "program": "dft", "energy_above_hull_meV_per_atom": 55, "band_gap_eV": 2.74, "band_gap_with_spin_orbit_eV": 2.74, "magnetic_order": "none"}, "run_times": {"this_property": ["HSE06 single point with band energies (12 atoms, 24 k-points, bands at 2 k-points): 22 s on 16 vCPUs (Intel Xeon).", "HSE06 single point (12 atoms, 16 k-points): 18 s on 16 vCPUs (Intel Xeon).", "HSE06+SOC single point (12 atoms, 16 k-points): 48 s on 16 vCPUs (Intel Xeon).", "Together these used 23 vCPU-minutes."]}}